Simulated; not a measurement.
{"formula": "Mn3CoAs2", "space_group": "P-4m2", "property": "magnetocrystalline anisotropy and orbital moments", "method": {"name": "r²SCAN with spin–orbit coupling, in the projected form, by second variation, summed by tetrahedra, without the spins' canting", "program": "dft", "known_error": "On 20 ferromagnetic metals in our tests, given their measured structures and orders, it had the measured easy direction for 16 and the anisotropy constant within a factor of two for 10, but another order can reverse its sign. r²SCAN has no unique form for spins that can tilt. On 60 random magnets with small cells, in the DFT code but with smearing, older PAW data and coarser k-meshes, the spin–orbit part in its multicollinear form, which we trust less, differed from the projected form's by a median of 21%, and had the other sign for 6."}, "notes": ["The anisotropy is for 0 K, and includes the dipolar energy. We haven't tested the orbital moments against measurements.", "The remaining notes are on the crystal's structure and ground state.", "r²SCAN puts the magnetic metals Cr, Fe and Co too low in energy beside many of their compounds, so one that has been made can seem unstable, most of all where that element is among its competing phases.", "r²SCAN can give a metal moments that are too large, or that the real one lacks, and can choose the wrong order.", "r²SCAN's large moments on Mn made several metals' volumes over 5% too large in our tests."], "values": {"anisotropy_constant_MJ_per_m3": -0.19, "anisotropy_energy_meV_per_magnetic_atom": -0.027, "easy_plane_at_right_angles_to": "c", "direction_is_clear_of_the_k_point_error": true, "orbital_moments_μB": {"spins along c": {"Mn1": 0.027, "Mn2": 0.019, "Co": 0.052}, "spins along a": {"Mn1": 0.022, "Mn2": 0.012, "Co": 0.079}}}, "structure": {"cell": {"a": 3.781, "c": 6.252}, "sites": [["Mn", "1a", 0, 0, 0], ["Mn", "2g", 0, 0.5, 0.3294], ["Co", "1b", 0.5, 0.5, 0], ["As", "2g", 0, 0.5, 0.736]], "relaxed_in": "r²SCAN", "starting_structure": "a calculated one from the Alexandria database"}, "ground_state": {"method": "r²SCAN", "program": "dft", "energy_above_hull_meV_per_atom": 16, "magnetic_order": "antiferromagnetic"}, "notes_on_the_results": {"notes": ["In the calculated order, spins are parallel out to 2.67 Å, and opposed in all of the Co–Mn2 pairs at 2.80 Å and in all of the Mn1–Mn2 pairs at 2.80 Å. An element's sites are numbered as they come in the structure. The real crystal's pattern can be another.", "Spin–orbit coupling is added to the collinear state by second variation. In r²SCAN the spin moments within atomic spheres are Mn1 ±3.40, Mn2 ±3.96, Co ±1.50 μB. The magnetic atoms are taken to be those of Mn1, Mn2 and Co.", "The spins lie in the plane at right angles to c. Along c they cost 0.0265 meV per magnetic atom more, so K = −0.190 MJ/m³, to within about 0.027 from the k-points and how they are summed.", "In meV per magnetic atom, the energy along a less that along c is made of +0.040 from spin–orbit coupling in second variation with smearing, +0.002 from removing the smearing and −0.069 from the dipolar fields between the atoms (without a sample's shape). Half the change in each element's spin–orbit energy is Mn +0.011, Co −0.016, As +0.046. That splits what two elements cause together equally between them, and would add up to the first part if second order were exact.", "Orbital moments are means over a site's atoms, projected on orthogonalised (Löwdin) atomic orbitals, in second variation, and positive where parallel to the atom's spin.", "The dipolar part is summed over the spin density of the run without spin–orbit coupling. It leaves out each atom's field on itself, taking an atom to be all the points that lie nearest to it. With touching spheres as the atoms, it would be −0.067 meV per magnetic atom, in place of −0.069.", "In its projected form, r²SCAN sees the spin density only along the direction that is being tested, so a tilt of the spins away from that direction has no exchange field. Symmetry lets the spins cant when they lie along some of these directions. The projected form leaves out the energy of that canting, which can exceed the whole anisotropy, and reverse its sign.", "The finest k-mesh has 1,600 points. The directions' energies are summed on it by tetrahedra, which have no smearing but converge more slowly with the k-mesh. The density, the spin and orbital moments and the elements' shares have a Gaussian smearing of 0.1 eV. The PAW data and the cutoff, of 561 eV, are the defaults of the DFT code."]}, "run_times": {"this_property": ["r²SCAN single point (12 atoms, 200 k-points, spin-polarised): 20 s on 4 vCPUs (Intel Xeon).", "NumPy and SciPy, dipolar sum over the spin density: 3 s on 4 vCPUs (Intel Xeon).", "r²SCAN single point with force-theorem magnetic anisotropy, continued from the converged state (12 atoms, 200 k-points, 1,600-point k-mesh for the non-self-consistent bands, spin-polarised): 4.1 min on 4 vCPUs (Intel Xeon).", "Together these used 18 vCPU-minutes."]}}